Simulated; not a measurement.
{"formula": "Ca2Pt4InGe3", "space_group": "P-4m2", "property": "electric field gradients and quadrupole couplings", "method": {"name": "r²SCAN", "program": "dft", "known_error": "These runs use's own PAW data, which differ from the ground state's."}, "notes": ["The gradients are for atoms at rest. Vzz is the tensor's principal value of largest size. A coupling is the size of eQVzz/h, for the isotope's tabulated quadrupole moment Q (Stone, IAEA, INDC(NDS)-0833, 2021). A site's number counts its element's sites in the structure's order.", "Spin–orbit coupling is left out, which can move the gradients at and beside Pt and In. In our tests it moved some heavy elements' by next to nothing, and Bi's in Bi₂Se₃ by over half."], "caution": "Some of these results are doubtful; see the notes after them.", "values": {"sites": {"Ca": {"Vzz_1e21_V_per_m2": 1.14, "asymmetry": 0.36, "isotope": "43Ca", "quadrupole_coupling_size_MHz": 1.13, "highest_NQR_line_MHz": 0.238}, "Pt1": {"Vzz_1e21_V_per_m2": 7.16, "asymmetry": 0.0, "Vzz_axis": "along c"}, "Pt2": {"Vzz_1e21_V_per_m2": 7.22, "asymmetry": 0.0, "Vzz_axis": "along c"}, "Pt3": {"Vzz_1e21_V_per_m2": 9.89, "asymmetry": 0.76, "Vzz_axis": "at right angles to c"}, "In": {"Vzz_1e21_V_per_m2": -8.05, "asymmetry": 0.0, "isotope": "115In", "quadrupole_coupling_size_MHz": 150, "highest_NQR_line_MHz": 25.1}, "Ge1": {"Vzz_1e21_V_per_m2": -3.48, "asymmetry": 0.0, "isotope": "73Ge", "quadrupole_coupling_size_MHz": 16.5, "highest_NQR_line_MHz": 2.75}, "Ge2": {"Vzz_1e21_V_per_m2": -4.47, "asymmetry": 0.16, "isotope": "73Ge", "quadrupole_coupling_size_MHz": 21.2, "highest_NQR_line_MHz": 3.52}}}, "structure": {"cell": {"a": 4.275, "c": 10.655}, "sites": [["Ca", "2g", 0, 0.5, 0.2421], ["Pt", "1a", 0, 0, 0], ["Pt", "1b", 0.5, 0.5, 0], ["Pt", "2g", 0, 0.5, 0.6472], ["In", "1c", 0.5, 0.5, 0.5], ["Ge", "1d", 0, 0, 0.5], ["Ge", "2g", 0, 0.5, 0.874]], "relaxed_in": "r²SCAN", "starting_structure": "a calculated one from the Alexandria database"}, "ground_state": {"method": "r²SCAN", "program": "dft", "energy_above_hull_meV_per_atom": 29, "magnetic_order": "none"}, "notes_on_the_results": {"notes": ["By Löwdin's projections in the DFT code, Pt1's d orbitals hold 9.03 electrons, and dxy + dx²−y² − (dxz + dyz)/2 − dz² is −0.06, with z along the axis of Vzz; Pt2's d orbitals hold 9.02 electrons, and dxy + dx²−y² − (dxz + dyz)/2 − dz² is −0.05, with z along the axis of Vzz; Pt3's d orbitals hold 9.07 electrons, and dxy + dx²−y² − (dxz + dyz)/2 − dz² is −0.03, with z along the axis of Vzz. These counts move charge from anions to cations, so they compare only between sites with like neighbours, and to about 0.03 electron. A positive imbalance makes Vzz more positive, but uneven p orbitals, which aren't counted, often outweigh it.", "The gradient at Pt1, Pt2 and Pt3 is what is left of large parts that cancel.", "At Ca, In, Ge1 and Ge2, a coarser mesh of k-points may change the gradient by up to a quarter, or by 0.04 × 10²¹ V/m² where it is small.", "We haven't compared a gradient at Pt1, Pt2 and Pt3 with measurement, so the known error doesn't cover it."]}, "run_times": {"this_property": ["r²SCAN single point with electric field gradients (10 atoms, 1,960 k-points): 2.2 min on 4 vCPUs (Intel Xeon).", "r²SCAN single point with electric field gradients on a coarser k-mesh as a check (10 atoms, 968 k-points): 94 s on 4 vCPUs (Intel Xeon).", "r²SCAN single point (10 atoms, 432 k-points): 38 s on 4 vCPUs (AMD EPYC).", "Together these used 18 vCPU-minutes."]}}